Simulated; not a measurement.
{"formula": "HgTcO4Cl", "space_group": "C2/m", "property": "orbital make-up of the electronic states", "method": {"name": "r²SCAN+rVV10, with Löwdin's projections of the states", "program": "our DFT code", "known_error": "In our tests on 61 crystals, our DFT code and VASP agreed within 0.05 eV on a centre and 1 point on a share nine times in ten, but another choice of orbitals often changes a share by 10 to 60% of itself, and typically moves a centre by 0.1 eV, or by 0.3 for an early metal's d and 0.7 for a metal's p."}, "notes": ["Our DFT code projects the states on free atoms' orbitals, made orthogonal by Löwdin's method, and our own script averages over energy, so counts and shares are approximate.", "A shell's centre is the mean energy of the middle 80% of its filled states, over all its element's atoms, and its marks are the means around their 10% and 90% points. Its count includes its share of the bonds, so a formally empty shell has one too.", "What a shell has below the lowest energy that is counted, as in the 2s bands of N, O and F, is left out, so its count can be short.", "Energies are from the valence-band top, and states are counted down to −12 eV, or −17 for Hg 5d. A shell may have gaps between its marks, so its centre is a mean and needn't be a level. Weight in a distant band can pull a mark far out, and the centre too.", "The shares of the highest filled and the lowest empty state are means over any states that are degenerate with them. Those within 0.3 eV can differ, since a flatter band nearby can outweigh that state.", "The rest of the states lies in shells that aren't named, such as most elements' outer s, or in no orbital, as between the atoms. Most metals' empty p shells aren't projected on, so their neighbours' counts and shares take in part of that weight.", "These states are calculated without spin–orbit coupling, which would split Hg 5d.", "The remaining notes are on the crystal's structure and ground state.", "In a crystal of molecules, the gap in r²SCAN+rVV10 was typically 35 to 45% narrower than by G₀W₀ in our tests."], "values": {"filled_shells": {"Hg 5d": {"electrons_per_atom": 9.8, "centre_eV": -4.79, "lower_mark_eV": -6.0, "upper_mark_eV": -2.7}, "Tc 4d": {"electrons_per_atom": 4.2, "centre_eV": -4.66, "lower_mark_eV": -5.9, "upper_mark_eV": -3.6}, "O 2p": {"electrons_per_atom": 4.7, "centre_eV": -2.42, "lower_mark_eV": -5.4, "upper_mark_eV": -0.7}, "Cl 3p": {"electrons_per_atom": 5.5, "centre_eV": -1.16, "lower_mark_eV": -3.8, "upper_mark_eV": -0.2}}, "shares_within_0.3_eV_of_the_valence_band_top_percent": {"Cl 3p": 62, "O 2p": 24, "Hg 5d": 10, "Tc 4d": 1, "the rest": 3}, "shares_within_0.3_eV_of_the_conduction_band_bottom_percent": {"Tc 4d": 40, "O 2p": 33, "Cl 3p": 7, "Hg 5d": 1, "the rest": 19}, "shares_of_the_highest_filled_state_percent": {"Cl 3p": 68, "O 2p": 14, "Hg 5d": 12, "the rest": 5}, "shares_of_the_lowest_empty_state_percent": {"Tc 4d": 41, "O 2p": 31, "Cl 3p": 7, "Hg 5d": 1, "the rest": 20}}, "structure": {"cell": {"a": 10.876, "b": 7.494, "c": 7.415, "beta": 119.59}, "sites": [["Hg", "4i", 0.2004, 0, 0.1318], ["Tc", "4i", 0.3813, 0, 0.7007], ["O", "4i", 0.354, 0, 0.4483], ["O", "4i", 0.4398, 0, 0.1341], ["O", "8j", 0.1948, 0.3152, 0.2638], ["Cl", "4i", 0.0422, 0, 0.7788]], "relaxed_in": "r²SCAN+rVV10", "starting_structure": "a calculated one from the Alexandria database"}, "ground_state": {"method": "r²SCAN+rVV10", "program": "our DFT code", "energy_above_hull_meV_per_atom": 4, "magnetic_order": "none"}, "run_times": {"this_property": ["Our DFT code, r²SCAN+rVV10 single point with density of states (14 atoms, 100 k-points, 900-point k-mesh for the density of states): 44 s on 16 vCPUs (Intel Xeon)."]}}